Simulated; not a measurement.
{"formula": "MgGeTeO6", "space_group": "P-31c", "property": "point defect", "of": {"defect": "N on O's site"}, "method": {"name": "r²SCAN supercell at one k-point, searched from several starting structures in PBEsol, corrected for its size, and set against HSE06's band edges", "program": "VASP 6.6.1, with our DFT code for the band edges and the permittivity, and pydefect 0.10.1 for the correction", "known_error": "Twenty-four acceptors' levels were 0.26 eV from measured ones on average, and mostly too deep; formation energies were 0.5 eV off for Schottky and Frenkel pairs, nearly all in halides, and a like calculation of neutral oxygen vacancies was 0.8 eV off."}, "notes": ["Charges from +3 to −1 were calculated, in a supercell of 72 atoms whose images lie 9.9 Å apart. There, at one mean-value k-point, away from Γ, VASP relaxed 15 defect structures with PBEsol, and then, with r²SCAN, the best at each charge that the defect held. A relaxation stops, often at its first step in the second functional, once it is predicted to gain under 4 meV more in the first or 8 meV in the second, and that gain is counted. One that runs out of steps may have up to 50 meV left. The size correction (after Kumagai and Oba) uses a static permittivity of 7.8 to 10.6 by axis.", "The remaining notes are on the crystal's structure and ground state.", "The gap in r²SCAN is typically 20 to 30% too narrow, by our tests."], "caution": "Some of these results are doubtful; see the notes after them.", "values": {"host_band_gap_eV": 4.73, "stable_charges": null, "transition_levels": [{"charges": "+3/+2", "above_valence_band_eV": 1.02, "below_conduction_band_eV": 3.71}, {"charges": "+2/+1", "above_valence_band_eV": null, "below_conduction_band_eV": null}, {"charges": "+1/0", "above_valence_band_eV": null, "below_conduction_band_eV": null}, {"charges": "0/-1", "above_valence_band_eV": 3.17, "below_conduction_band_eV": 1.56}], "formation_energy_with_fermi_level_at_valence_band_top_eV": {"+3": 0.49, "+2": 1.51, "+1": null, "0": 4.4, "-1": 7.58}, "formation_energy_with_fermi_level_in_mid_gap_eV": 4.4, "growth_for_these_energies": {"chemical_potentials_from_elements_at_0_K_eV": {"N": -1.03, "O": -1.01}, "in_equilibrium_with": ["N₂ gas at 1000 K and 1 bar", "solid GeO₂ from the Materials Project", "solid Mg₃TeO₆ from the Materials Project", "solid Mg₂Te₃O₈ from the Materials Project"]}, "unpaired_electrons": {"+3": 0, "+2": 1, "+1": 0, "0": 1, "-1": 0}, "capture_of_a_carrier": {"charge_before": -1, "captures": "hole", "zero_phonon_line_eV": 3.17, "relaxation_energy_eV": 1.16, "mean_phonon_energy_meV": 67, "huang_rhys_factor": 17.2, "classical_barrier_to_nonradiative_capture_eV": 0.88, "emission_peak_if_radiative_eV": 2.01, "emission_width_at_300_K_eV": 0.71}}, "structure": {"cell": {"a": 4.969, "c": 9.096}, "sites": [["Mg", "2b", 0, 0, 0], ["Ge", "2c", "1/3", "2/3", 0.25], ["Te", "2d", "2/3", "1/3", 0.25], ["O", "12i", 0.0045, 0.359, 0.1354]], "relaxed_in": "r²SCAN", "starting_structure": "a calculated one from the Alexandria database"}, "ground_state": {"method": "r²SCAN", "program": "our DFT code", "energy_above_hull_meV_per_atom": 0, "magnetic_order": "none"}, "notes_on_the_results": {"notes": ["Aligned by the mean electrostatic potential, HSE06's valence-band top lies 0.92 eV below r²SCAN's, and its conduction-band bottom 0.32 eV above r²SCAN's, whose gap is 3.49 eV with the supercell's settings. These values leave out spin–orbit coupling, which hardly changes the ground state's gap. Unless it is said below, a deep level stays put while those edges move, so its depth changes by that edge's shift.", "At a charge of −1, it has 1 Ge at 1.85 Å, 1 Te at 1.90 Å and 1 Mg at 2.08 Å, where O had 1 Ge at 1.90 Å, 1 Te at 1.93 Å and 1 Mg at 2.16 Å. At a charge of 0, with one unpaired electron and 77% of the atoms' spin on one N, it has 1 Ge at 1.93 Å, 1 Te at 1.99 Å and 1 Mg at 2.16 Å, where O had 1 Ge at 1.90 Å, 1 Te at 1.93 Å and 1 Mg at 2.16 Å. At a charge of +2, with one unpaired electron and 81% of the atoms' spin on one N and one O, it has 1 O at 1.33 Å and 1 Mg at 2.27 Å, where O had 1 Ge at 1.90 Å, 1 Te at 1.93 Å and 1 Mg at 2.16 Å (of which 1 Ge is now 2.47 Å away and 1 Te is now 2.22 Å away), and lies 0.7 Å off the site, and one O atom has moved 0.9 Å towards the defect's site. At a charge of +3, it has 1 O at 1.23 Å and 1 Mg at 2.25 Å, where O had 1 Ge at 1.90 Å, 1 Te at 1.93 Å and 1 Mg at 2.16 Å (of which 1 Ge is now 2.80 Å away and 1 Te is now 2.32 Å away), and lies 0.8 Å off the site, and one O atom has moved 1.0 Å towards the defect's site.", "By these energies the crystal can't form from O₂ at 1000 K and 1 bar (−1.10 eV for O), so the growth that needs the least of that gas is taken, whether or not it is the best.", "At a charge of −1 the defect can capture a hole from the valence-band top, which frees 3.17 eV. The atoms then move, by 1.8 amu^½ Å in mass-weighted distance, and give 1.16 eV to phonons, so the emission peaks at 2.01 eV. Of that relaxation, 0.41 eV is the correction for the cell's size, mostly for the ions' polarisation beyond it. The motion and its forces are only those within the cell. By the forces that set off that motion, the phonons' mean energy is 67 meV, and so the Huang–Rhys factor is 17. That makes the band 0.66 eV wide at half its height in the cold, and 0.71 eV at 300 K. The two states' parabolas cross 0.88 eV up, which is the classical barrier to capture without light. Any error in HSE06's gap passes into these energies. Stiff modes rule the phonons' mean energy, so the Huang–Rhys factor is a lower bound. The hole is taken from its band's edge, though by this method it first traps itself in this crystal, by 0.76 eV, which would lower the zero-phonon line by as much. In our tests in GaN, this method's emission peaks were 0.15 to 0.9 eV too low.", "The closed shell at a charge of +1 came out unstable beside a stable open one, from whose structure it wasn't started. So a lower form or spin of it may have been missed, and its energy and levels aren't settled.", "These numbers aren't settled, and are only for information. The charges that came out stable are +3, +2, 0 and −1. With the Fermi level at the valence-band top, the formation energy came out at 3.12 eV at a charge of +1. Counted from the valence-band top, the runs put the level (+2/0) at 1.45 eV.", "Its structure at a charge of +1 isn't described here, and may differ by bonds that are broken or made. No charge more positive than +3 was calculated, though it may reach one, so a level may be missing, and the formation energy too high. Only the nearest neighbours are listed, so longer bonds may be left out. HSE06 often makes so wide a gap too narrow, by a few tenths of an eV or, in the widest, by over 2 eV, so levels may lie further from one edge or both than is given, and one just inside the true gap may be missed. The edges' error also passes into the formation energies of charged states, and of those with a shallow or localised carrier."]}, "run_times": {"this_property": ["Our DFT code, r²SCAN single point (18 atoms, 75 k-points): 8 s on 4 vCPUs (Intel Xeon Platinum 8488C).", "Our DFT code, HSE06 single point with band energies (18 atoms, 32 k-points, bands at 3 k-points): 45 s on 16 vCPUs (Intel Xeon Platinum 8488C).", "Our DFT code, r²SCAN single point with band energies (18 atoms, 144 k-points, bands at 4 k-points): 15 s on 4 vCPUs (Intel Xeon 6975P-C).", "Our DFT code, r²SCAN DFPT Γ-point phonons, permittivity and Born charges with their ground state (18 atoms, 75 k-points, further k-points of its own for the field's response): 29 s on 16 vCPUs (AMD EPYC).", "pydefect, finite-size charge corrections, 17 runs: 2 s each on 4 vCPUs (Intel Xeon), summing to 34 s.", "Its runs, timed or not, include those on the perfect crystal, and any on an element, but not those behind its hull of competing phases."]}}